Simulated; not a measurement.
{"formula": "EuGa4", "space_group": "I4/mmm", "property": "plasma frequency and Fermi velocity", "method": {"name": "r²SCAN", "program": "The DFT code and BoltzTraP2 26.3.1", "known_error": "In our tests on 28 metals, its plasma frequencies missed the measured ones by 13% in the median and were mostly too high, most of all in the magnets Fe and FeSn, at 1.7 and 2.6 times the measured."}, "notes": ["BoltzTraP2 interpolated the bands from 9666 irreducible k-points. The sums over the Fermi surface are at 300 K, without spin–orbit coupling. The plasma frequency is Drude's, unscreened. All electrons are taken to have one mean free path λ, which isn't calculated. Correlations that make electrons heavier are left out.", "These are the figures of the magnetic order that is given, and can change much with that order.", "The remaining notes are on the crystal's structure and ground state.", "r²SCAN puts Eu's filled 4f levels too high, which narrows the gap of a compound of divalent Eu or closes it, and its volume can be 5% too small.", "r²SCAN can choose the wrong magnetic order in a metal."], "caution": "The crystal's structure or ground state is in some doubt; see the notes after the results.", "structure": {"cell": {"a": 4.377, "c": 10.53}, "sites": [["Eu", "2a", 0, 0, 0], ["Ga", "4d", 0, 0.5, 0.25], ["Ga", "4e", 0, 0, 0.383]], "relaxed_in": "r²SCAN", "starting_structure": "a measured one from the Crystallography Open Database"}, "values": {"plasma_frequency_eV": 4.25, "rms_fermi_velocity_1e5_m_per_s": 7.04, "resistivity_times_mean_free_path_1e-16_ohm_m2": 21.4, "lowest_plasma_frequency_eV": 2.92, "highest_plasma_frequency_eV": 4.78, "resistivity_times_mean_free_path_along_best_axis_1e-16_ohm_m2": 17.9, "resistivity_times_mean_free_path_along_worst_axis_1e-16_ohm_m2": 35.3, "spin_polarisation_of_current_percent": -14}, "ground_state": {"method": "r²SCAN", "program": "dft", "energy_above_hull_meV_per_atom": 0, "magnetic_order": "ferromagnetic", "kind_of_order_is_decided_in_this_method": false}, "notes_on_the_results": {"notes": ["The plasma frequency is 4.78 eV in the ab plane and 2.92 along c, with a root mean square of 4.25.", "The resistivity times λ is 17.9 × 10⁻¹⁶ Ω m² in the ab plane and 35.3 along c, with a harmonic mean of 21.4.", "The mean plasma frequency is 2.79 eV for the majority spin and 3.20 eV for the minority spin, which add in squares. In these sums the two spins have 0.19 and 0.09 states per eV and atom, with root-mean-square velocities of 5.58 and 9.50 × 10⁵ m/s. With one relaxation time, the current's spin polarisation is 14%, in favour of the minority spin.", "The remaining notes are on the crystal's structure and ground state.", "Learned potentials relaxed some other structures of this formula and put them higher, and DFT didn't calculate them, so one may still be lower.", "The magnetic order is undecided, since the lowest states are too close to rank with confidence."]}, "run_times": {"this_property": ["r²SCAN single point with band energies (5 atoms, 864 k-points, bands at 89 k-points, spin-polarised): 21 s on 4 vCPUs (AMD EPYC).", "r²SCAN single point with band energies, 19 runs (5 atoms, 864 k-points, spin-polarised): from 9 s (bands at 180 k-points) to 25 s (bands at 1,208 k-points) on 16 vCPUs (AMD EPYC), summing to 6.0 min.", "BoltzTraP2, band interpolation and Boltzmann transport, 4 runs (5 atoms): from 33 s (10 bands, 444 irreducible k-points) to 48 s (11 bands, 1,224 irreducible k-points) on 4 vCPUs (AMD EPYC), summing to 2.6 min.", "BoltzTraP2, band interpolation and Boltzmann transport, 2 runs (5 atoms, 11 bands): 2.4 min (3,562 irreducible k-points) and 9.5 min (9,666 irreducible k-points) on 32 vCPUs (AMD EPYC).", "Together these used 8.2 vCPU-hours."]}}